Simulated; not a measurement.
{"material": "amorphous SiO₂/largely crystalline HfO₂ with an oxide layer of 75% Zr and 25% Sn", "family": "dipole layers between amorphous silica and largely crystalline hafnia", "design": {"dopant": "Zr", "codopant": "Sn", "share": 25}, "added_cations_1e14_per_cm2": {"Sn": 1.81, "Zr": 5.44}, "method": "Learned potentials made this structure. NEP89 quenched the two films, and PET-MAD relaxed them, and then, with every mass set to 25 u, melted the middle of the stack at 5000 K, held it at 3200 K for 4.5 ps, cooled it to 1400 K in 9 ps and then to 100 K, and relaxed it. r²SCAN at 500 eV (PAW, Γ point, dipole correction) then relaxed it for up to 12 steps, towards 0.12 eV/Å. Atoms tagged 0 stayed where the potentials put them, and those tagged 2 moved as one body. The undoped stacks' and crystalline oxides' values were calculated beforehand in the DFT code, with the same PAW files. A threshold shift is the vacuum step of a blank, which is the same stack with a layer of HfO₂, less this stack's.", "check_against_measurements": "This method missed its check: for six elements, differences between mean shifts were 0.32 V off, where 0.25 was allowed and predicting no change gives 0.44. That supports a large change's direction, and not its size. The other quantities are unchecked. No measured shift was compared for Sn. No measured shift was compared for Zr.", "limits": "There is no silicon channel, gate metal or fixed charge, and the layer was put at the interface by hand. The potentials have no explicit long-range electrostatics. PET-MAD's energies favour large dipoles more than r²SCAN's do, so it probably exaggerates differences between layers. The slab's free faces can set its gap. The melt's height is fixed by an assumed volume for each oxide, which the added thickness mostly repeats.", "note": "This is one small glass. Its step scatters from glass to glass by 0.6 to 1.2 V, depending on the layer, so only the mean of many is a prediction. A state's shares are as the DFT code divides it among the atoms, and another division would give other shares.", "zero_of_the_shifts": "The blank only adds HfO₂ to HfO₂, which should shift nothing, yet its vacuum step lies 0.26 ± 0.05 V from that of the stack with no layer, for an unknown cause. So the zero of these shifts is unsure by about that much, and those from the blank were mostly more negative than the measured ones. This layer's mean shift is negative from the blank and positive from the stack with no layer, so the calculation doesn't show which way it moves a threshold.", "threshold_shift_of_all_cells_V": {"mean": -0.15, "standard_error": 0.069, "cells": 124, "mean_from_the_stack_with_no_layer": 0.107}, "r2SCAN": {"vacuum_step_hafnia_less_silica_eV": -1.989, "slab_gap_eV": 3.965, "highest_filled_state_shares": {"Si": 0.01, "O": 0.96, "Hf": 0.03, "Zr": 0.01, "Sn": 0.0}, "lowest_empty_state_shares": {"Si": 0.01, "O": 0.48, "Hf": 0.17, "Zr": 0.14, "Sn": 0.2}, "threshold_shift_V": 0.148, "largest_force_left_eV_per_angstrom": 0.11, "dopants": {"Sn": {"effective_coordination_number": 5.57, "oxygen_bond_angstrom": 2.063, "share_of_its_oxygens_on_Si": 0.3, "share_of_its_oxygens_on_Hf": 0.4}, "Zr": {"effective_coordination_number": 5.73, "oxygen_bond_angstrom": 2.115, "share_of_its_oxygens_on_Si": 0.35, "share_of_its_oxygens_on_Hf": 0.5}}, "Si_O_Si_bridges": 42, "oxygens_on_one_Si": 12, "O_O_bonds": 0}, "structure_from_the_learned_potentials": {"cell_angstrom": [10.5, 10.5, 28.0], "elements": "Si O O O O Si Si O O O Si O Si O O Si Si O Si Si O O O O O O O Si O O Si O O O O O O O Si O Si Si O O Si O Si O O O O Si O O O O Si O O O Si O O Si O O Si O O Si Si Si O O O O Hf O O Hf Hf O O O O O Hf O O O O O Hf O O O Hf O O O O O O Hf O O Hf Hf Hf O O O O O Hf O O Hf Hf Hf O O Hf O O Hf O O O O Hf Hf O O Hf O Hf O Hf Hf O Hf Hf O O Zr O O O O Zr O Zr Sn O O Zr O Sn Zr O O O O O O Zr O", "tags": "111110100100100011010101010011010011110010011010100100100001111001011011112111211211121112121122212211112122121221111112222221212122112222122222111111111111111111111111", "positions_angstrom": [[6.474, 5.767, 12.66], [7.095, 9.676, 11.999], [3.373, 7.788, 12.019], [0.001, 10.474, 11.956], [7.762, 6.456, 13.339], [1.683, 9.349, 5.739], [9.134, 6.861, 9.415], [3.358, 4.165, 8.335], [4.925, 0.256, 5.497], [8.36, 8.004, 10.22], [9.61, 0.079, 5.924], [5.833, 0.377, 7.964], [3.52, 1.533, 11.193], [0.012, 7.313, 8.616], [5.95, 8.423, 5.168], [5.747, 9.278, 8.234], [8.341, 1.585, 9.746], [1.885, 1.863, 11.459], [7.364, 8.308, 6.012], [6.382, 2.708, 12.024], [2.105, 6.207, 7.583], [2.773, 0.422, 14.701], [8.967, 1.576, 5.746], [3.693, 0.063, 11.824], [4.511, 8.769, 7.288], [5.892, 9.003, 9.804], [7.072, 8.589, 7.595], [4.584, 9.181, 5.694], [9.852, 1.892, 10.335], [3.573, 5.453, 15.633], [1.116, 0.447, 8.044], [4.722, 2.478, 11.878], [8.209, 4.13, 6.436], [3.106, 8.949, 5.016], [9.455, 3.332, 13.853], [0.9, 7.031, 11.436], [8.119, 10.487, 9.714], [7.187, 2.18, 10.721], [8.014, 2.541, 6.668], [8.266, 6.064, 8.336], [10.452, 9.77, 13.401], [0.682, 6.831, 7.211], [0.907, 7.991, 6.133], [9.157, 8.859, 13.691], [7.379, 9.27, 10.49], [1.533, 2.036, 8.029], [0.616, 0.995, 10.854], [8.243, 2.182, 8.24], [1.456, 5.0, 9.843], [2.145, 10.183, 7.051], [6.48, 2.259, 6.26], [1.878, 7.442, 12.609], [10.131, 0.107, 7.481], [10.202, 5.732, 6.555], [5.252, 5.582, 13.766], [7.892, 6.78, 5.842], [8.597, 5.654, 6.786], [3.987, 2.076, 7.069], [8.492, 9.428, 5.604], [9.478, 5.682, 10.479], [0.472, 5.51, 10.999], [3.711, 6.495, 9.664], [6.695, 4.296, 12.054], [5.31, 1.259, 6.701], [0.48, 10.253, 5.045], [3.646, 1.821, 9.6], [3.064, 2.584, 8.268], [1.147, 0.056, 9.618], [3.534, 5.142, 11.855], [2.675, 5.5, 8.902], [4.158, 6.49, 11.225], [0.2, 4.318, 13.819], [1.772, 0.318, 17.233], [7.381, 2.787, 18.686], [1.853, 9.369, 21.17], [8.9, 10.479, 17.534], [7.017, 9.732, 17.315], [7.417, 8.281, 15.728], [8.851, 9.369, 21.168], [3.556, 9.478, 17.593], [1.778, 6.855, 18.965], [3.603, 9.043, 22.983], [5.35, 0.639, 17.03], [3.593, 2.844, 19.188], [10.416, 5.652, 14.727], [1.848, 1.396, 20.968], [8.856, 1.901, 15.04], [5.458, 8.182, 13.916], [3.413, 5.506, 19.34], [5.352, 4.117, 21.169], [8.784, 5.644, 17.166], [8.853, 4.121, 21.172], [5.528, 7.167, 18.944], [6.859, 0.233, 19.197], [3.602, 1.35, 22.923], [0.101, 6.602, 22.933], [3.604, 10.482, 21.452], [5.238, 5.851, 17.505], [7.102, 6.601, 22.928], [1.853, 4.121, 21.167], [0.136, 5.598, 19.417], [7.347, 2.9, 15.971], [3.668, 0.28, 19.163], [5.394, 1.796, 18.825], [0.105, 3.791, 22.982], [10.403, 8.062, 18.93], [5.352, 7.896, 22.559], [0.101, 10.484, 21.453], [6.965, 4.474, 17.356], [7.101, 3.791, 22.984], [0.22, 0.213, 19.312], [0.101, 9.044, 22.982], [8.85, 1.397, 20.972], [5.365, 0.093, 14.194], [3.513, 4.388, 17.645], [3.675, 8.082, 19.093], [0.146, 2.763, 19.073], [9.079, 1.661, 18.857], [8.95, 6.624, 18.896], [8.851, 7.897, 22.559], [8.853, 6.648, 20.974], [3.603, 6.601, 22.931], [5.351, 2.645, 22.558], [5.35, 1.396, 20.972], [0.102, 1.351, 22.925], [1.858, 1.767, 18.86], [7.1, 9.042, 22.983], [10.303, 7.948, 16.091], [5.35, 6.644, 20.975], [10.152, 2.108, 16.457], [8.852, 2.646, 22.558], [1.851, 7.898, 22.562], [7.518, 0.316, 15.369], [7.096, 5.54, 19.287], [0.102, 5.236, 21.459], [5.353, 9.367, 21.166], [3.603, 5.234, 21.457], [7.103, 1.35, 22.929], [0.153, 9.474, 17.57], [7.103, 5.233, 21.457], [1.851, 6.648, 20.978], [1.852, 2.646, 22.554], [7.103, 10.484, 21.455], [3.602, 3.792, 22.982], [1.343, 8.785, 13.411], [3.783, 9.588, 13.604], [2.124, 6.332, 13.748], [3.326, 8.189, 15.388], [6.916, 2.075, 13.427], [4.216, 2.886, 14.722], [8.628, 6.666, 15.235], [1.563, 3.55, 14.356], [1.628, 6.944, 15.711], [5.771, 1.781, 15.19], [5.233, 3.316, 17.364], [1.904, 8.301, 17.435], [3.486, 4.485, 13.795], [5.75, 6.64, 11.462], [7.124, 9.358, 13.924], [5.166, 6.87, 15.468], [10.495, 0.484, 14.504], [6.872, 5.663, 15.67], [1.787, 5.723, 17.299], [0.54, 4.567, 12.27], [5.287, 8.484, 17.196], [2.271, 2.865, 17.069], [1.587, 1.742, 15.524], [7.37, 8.068, 18.6]]}, "structure_after_r2SCAN": {"cell_angstrom": [10.5, 10.5, 28.0], "elements": "Si O O O O Si Si O O O Si O Si O O Si Si O Si Si O O O O O O O Si O O Si O O O O O O O Si O Si Si O O Si O Si O O O O Si O O O O Si O O O Si O O Si O O Si O O Si Si Si O O O O Hf O O Hf Hf O O O O O Hf O O O O O Hf O O O Hf O O O O O O Hf O O Hf Hf Hf O O O O O Hf O O Hf Hf Hf O O Hf O O Hf O O O O Hf Hf O O Hf O Hf O Hf Hf O Hf Hf O O Zr O O O O Zr O Zr Sn O O Zr O Sn Zr O O O O O O Zr O", "tags": "111110100100100011010101010011010011110010011010100100100001111001011011112111211211121112121122212211112122121221111112222221212122112222122222111111111111111111111111", "positions_angstrom": [[6.525, 5.746, 12.653], [7.161, 9.673, 12.006], [3.421, 7.753, 12.025], [0.055, 10.462, 11.984], [7.814, 6.432, 13.342], [1.683, 9.349, 5.739], [9.139, 6.853, 9.414], [3.358, 4.165, 8.335], [4.925, 0.256, 5.497], [8.367, 7.988, 10.229], [9.61, 0.079, 5.924], [5.833, 0.377, 7.964], [3.537, 1.524, 11.192], [0.012, 7.313, 8.616], [5.95, 8.423, 5.168], [5.747, 9.278, 8.234], [8.355, 1.571, 9.737], [1.904, 1.841, 11.461], [7.364, 8.308, 6.012], [6.404, 2.692, 12.011], [2.105, 6.207, 7.583], [2.862, 0.376, 14.723], [8.967, 1.576, 5.746], [3.728, 0.059, 11.841], [4.511, 8.769, 7.288], [5.905, 9.009, 9.81], [7.072, 8.589, 7.595], [4.584, 9.181, 5.694], [9.862, 1.869, 10.345], [3.649, 5.417, 15.643], [1.116, 0.447, 8.044], [4.745, 2.467, 11.876], [8.209, 4.13, 6.436], [3.106, 8.949, 5.016], [9.539, 3.236, 13.882], [0.927, 7.008, 11.474], [8.142, 10.474, 9.703], [7.199, 2.156, 10.712], [8.014, 2.541, 6.668], [8.266, 6.064, 8.336], [10.524, 9.737, 13.416], [0.682, 6.831, 7.211], [0.907, 7.991, 6.133], [9.23, 8.821, 13.689], [7.4, 9.264, 10.484], [1.533, 2.036, 8.029], [0.632, 0.977, 10.858], [8.243, 2.182, 8.24], [1.47, 5.002, 9.858], [2.145, 10.183, 7.051], [6.48, 2.259, 6.26], [1.931, 7.408, 12.624], [10.131, 0.107, 7.481], [10.202, 5.732, 6.555], [5.316, 5.56, 13.774], [7.892, 6.78, 5.842], [8.597, 5.654, 6.786], [3.987, 2.076, 7.069], [8.492, 9.428, 5.604], [9.492, 5.683, 10.487], [0.481, 5.501, 11.011], [3.725, 6.479, 9.671], [6.738, 4.276, 12.044], [5.31, 1.259, 6.701], [0.48, 10.253, 5.045], [3.652, 1.82, 9.602], [3.064, 2.584, 8.268], [1.157, 0.046, 9.616], [3.596, 5.106, 11.868], [2.675, 5.5, 8.902], [4.197, 6.459, 11.224], [0.261, 4.253, 13.822], [1.864, 0.29, 17.236], [7.492, 2.76, 18.7], [1.953, 9.358, 21.18], [8.988, 10.44, 17.533], [7.104, 9.708, 17.32], [7.484, 8.226, 15.734], [8.952, 9.358, 21.179], [3.64, 9.448, 17.608], [1.862, 6.836, 18.975], [3.703, 9.032, 22.993], [5.469, 0.642, 17.03], [3.682, 2.831, 19.208], [10.478, 5.576, 14.744], [1.949, 1.386, 20.979], [8.948, 1.835, 15.1], [5.535, 8.14, 13.91], [3.522, 5.498, 19.348], [5.452, 4.106, 21.179], [8.862, 5.631, 17.178], [8.953, 4.11, 21.182], [5.612, 7.14, 18.945], [6.956, 0.211, 19.207], [3.702, 1.339, 22.933], [0.201, 6.591, 22.943], [3.704, 10.471, 21.462], [5.324, 5.837, 17.498], [7.202, 6.59, 22.938], [1.953, 4.11, 21.177], [0.23, 5.589, 19.428], [7.424, 2.838, 15.995], [3.765, 0.264, 19.169], [5.496, 1.782, 18.836], [0.205, 3.78, 22.992], [10.484, 8.042, 18.918], [5.452, 7.886, 22.569], [0.201, 10.473, 21.463], [7.054, 4.451, 17.363], [7.201, 3.78, 22.994], [0.322, 0.185, 19.311], [0.201, 9.034, 22.992], [8.95, 1.386, 20.982], [5.441, 0.042, 14.221], [3.601, 4.362, 17.663], [3.764, 8.07, 19.104], [0.252, 2.737, 19.107], [9.192, 1.636, 18.852], [9.037, 6.608, 18.906], [8.952, 7.886, 22.569], [8.953, 6.637, 20.985], [3.704, 6.59, 22.941], [5.452, 2.634, 22.568], [5.45, 1.385, 20.982], [0.202, 1.34, 22.935], [1.956, 1.738, 18.871], [7.2, 9.031, 22.993], [10.389, 7.896, 16.092], [5.45, 6.633, 20.985], [10.24, 2.071, 16.507], [8.952, 2.635, 22.568], [1.951, 7.887, 22.572], [7.619, 0.255, 15.346], [7.184, 5.518, 19.296], [0.203, 5.225, 21.47], [5.453, 9.356, 21.176], [3.703, 5.224, 21.467], [7.203, 1.339, 22.939], [0.241, 9.444, 17.553], [7.203, 5.222, 21.467], [1.951, 6.637, 20.988], [1.952, 2.635, 22.564], [7.204, 10.473, 21.465], [3.702, 3.781, 22.992], [1.414, 8.755, 13.428], [3.858, 9.56, 13.602], [2.19, 6.298, 13.759], [3.418, 8.137, 15.405], [6.941, 2.064, 13.415], [4.292, 2.857, 14.746], [8.706, 6.619, 15.235], [1.638, 3.502, 14.347], [1.717, 6.904, 15.726], [5.857, 1.748, 15.162], [5.33, 3.312, 17.407], [1.989, 8.277, 17.445], [3.555, 4.447, 13.805], [5.789, 6.615, 11.458], [7.205, 9.3, 13.917], [5.25, 6.83, 15.467], [10.592, 0.419, 14.554], [6.958, 5.594, 15.662], [1.877, 5.698, 17.32], [0.554, 4.539, 12.27], [5.378, 8.472, 17.219], [2.371, 2.83, 17.079], [1.683, 1.703, 15.543], [7.458, 8.042, 18.606]]}, "run_times": ["melt and quench of 2 cells with the learned potential PET-MAD, 64 runs (168 atoms): 4,384 to 7,392 s each on 4 vCPUs (AMD EPYC).", "r²SCAN relaxation, 128 runs (168 atoms): 112 to 1,447 s each on 16 vCPUs (AMD EPYC, Intel Xeon).", "HSE06 single point, 4 runs (168 atoms): 461 to 690 s each on 16 vCPUs (AMD EPYC, Intel Xeon)."]}